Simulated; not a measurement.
{"formula": "LaRhCuGaSn", "space_group": "P4/nmm", "property": "optical response and colour of a metal", "method": {"name": "r²SCAN", "program": "dft", "known_error": "In our tests on 21 metals, its reflectance near 633 nm missed the measured one by 4 percentage points in the median, but by 19 to 28 in copper, TiN and AuAl₂, and in an earlier test by 38 in VN."}, "notes": ["The spectrum is that of independent particles, without local fields or spin–orbit coupling. The free electrons' damping isn't calculated, but taken as 0.1 eV. The transitions between bands are smeared by 0.1 eV, and their lifetimes, which would smooth peaks and dips, are left out.", "A reflectance is a flat surface's at normal incidence, and the colour is that of its mirror reflection in daylight. They and ε are means over polarisations. The film is free-standing and has that mean ε, and the sunlight is AM1.5G. The sphere is far smaller than the wavelength, and a value for a range is a mean over photon energy.", "r²SCAN puts the filled d bands of Cu too high, so any transitions from them begin too low, in a true metal by some tenths of an eV. r²SCAN misplaces the f levels of La, so the transitions from or to them are unreliable.", "The lowest plasmon is taken as the first energy at which ε₁ rises through zero with an ε₂ under 2, or under 5 if that zero is sharp. The strongest peak of energy loss can lie far higher. Over 8 eV ε₁ often grazes zero, so the plasmon can be many eV wide, and another zero could have counted. Its energy hasn't been tested against measurement."], "values": {"unscreened_plasma_energy_of_free_electrons_eV": 3.41, "least_unscreened_plasma_energy_over_polarisations_eV": 2.6, "polarisation_of_plasmon_and_onset": "across c", "lowest_plasmon_eV": 13.25, "interband_onset_eV": null, "reflectance_percent": {"450 nm": 45, "550 nm": 54, "633 nm": 56, "650 nm": 55}, "permittivity_at_633_nm": {"ε1": -1.8, "ε2": 20}, "interband_ε2": {"0.5 eV": 38, "0.75 eV": 35, "1 eV": 41, "1.25 eV": 29, "1.5 eV": 24, "2 eV": 19, "3 eV": 8.7, "5 eV": 6.9}, "plasmonic_quality_−ε1/ε2_at_633_nm": 0.09, "colour_CIELAB": {"L*": 78, "a*": 1, "b*": 9, "C*": 9}, "sunlight_absorbed_by_an_opaque_piece_percent": 44, "daylight_through_a_10_nm_film_percent": 29, "width_of_hyperbolic_range_eV": 0.0, "absorption_of_a_small_sphere_in_water_um2_per_um3": {"400 to 700 nm": 21, "700 to 1350 nm": 5.5}, "mean_interband_ε2_from_800_to_2500_nm": 33}, "structure": {"origin_choice": 2, "cell": {"a": 4.545, "c": 9.86}, "sites": [["La", "2c", 0.25, 0.25, 0.2403], ["Rh", "2c", 0.25, 0.25, 0.5939], ["Cu", "2a", 0.75, 0.25, 0], ["Ga", "2b", 0.75, 0.25, 0.5], ["Sn", "2c", 0.25, 0.25, 0.86]], "relaxed_in": "r²SCAN", "starting_structure": "a calculated one from the Open Quantum Materials Database"}, "ground_state": {"method": "r²SCAN", "program": "dft", "energy_above_hull_meV_per_atom": 15, "magnetic_order": "none"}, "notes_on_the_results": {"notes": ["The free electrons' plasma energy is 3.41 eV (3.8 across c and 2.6 along c). The plasmon is given for light polarised across c, where the crystal conducts best. That polarisation's ε₁ first rises through zero at 0.66 eV, but with an ε₂ of 38 that is too damped to count as a plasmon. The lowest zero that is sharp, or has little loss, is the plasmon at 13.25 eV.", "Up to 8 eV, the mean ε₂ of the transitions between bands has a local peak of 7.3 at 7.0 eV. For light polarised across c, the ε₂ of the transitions between bands is already over 1 at 0.3 eV, the lowest energy that is looked at, so no onset is given. A clear window, in which it stays under 1 just above the plasmon, is looked for only where the plasmon lies under 5 eV.", "At 633 nm, by axis, ε is 0.52 + 21i across c and −6.5 + 17i along c. Depending on the polarisation, it reflects 54% across c and 60% along c, a contrast of 6 points.", "The absorption of a small sphere of it in water has no strong, clear peak between 0.5 and 5 eV, but rises to 73 μm² per μm³ by 5 eV. The sphere's plasmon needs ε₁ near −3.5 and a small ε₂.", "From 5.91 eV to 6.54 eV, ε₁ is negative for one polarisation and positive for another, and that is the widest of several such stretches. But to count as hyperbolic it has to be larger in size than ε₂ in both, and no such range is 0.05 eV wide. Within that stretch it comes nearest at 6.08 eV, where ε is −1.5 + 5.5i across c and 0.56 + 5.5i along c."]}, "run_times": {"this_property": ["r²SCAN single point with independent-particle optics (10 atoms, 294 k-points, 147-point k-mesh for the optics, 169 bands, k·p interpolation between the k-points): 97 s on 4 vCPUs (AMD EPYC)."]}}